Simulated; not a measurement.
{"formula": "Ge4As2Te7", "space_group": "R-3m", "property": "refractive index and optical absorption", "method": {"name": "r²SCAN with spin–orbit coupling, by independent particles, with the shift that would give HSE06's gap without the coupling, and without excitons, local fields or phonons", "program": "dft"}, "notes": ["Optical spectrum by independent particles, in the DFT code with r²SCAN and spin–orbit coupling, on the structure that r²SCAN+rVV10 relaxed, without excitons, local fields or phonons. Each transition is smeared by 0.1 eV, which limits how well an onset is placed.", "The remaining notes are on the crystal's structure and ground state.", "With spin–orbit coupling a gap in r²SCAN+rVV10 is usually too narrow, so it needn't be nearer the real one than the gap without."], "caution": "Some of these results are doubtful; see the notes after them.", "structure": {"cell": {"a": 4.141, "c": 71.065}, "sites": [["Ge", "6c", 0, 0, 0.0737], ["Ge", "6c", 0, 0, 0.3088], ["As", "6c", 0, 0, 0.4569], ["Te", "3a", 0, 0, 0], ["Te", "6c", 0, 0, 0.145], ["Te", "6c", 0, 0, 0.2358], ["Te", "6c", 0, 0, 0.3822]], "relaxed_in": "r²SCAN+rVV10", "starting_structure": "a calculated one from the Materials Project"}, "values": {"refractive_index_at_589_nm": null, "onset_of_direct_absorption_at_1_per_μm_eV": null}, "ground_state": {"method": "r²SCAN+rVV10", "program": "dft", "energy_above_hull_meV_per_atom": 38, "magnetic_order": "none"}, "notes_on_the_results": {"notes": ["Since the unshifted direct gap with the coupling is so narrow, none of the figures in these notes is given as a value.", "Every transition is moved up by 0.22 eV, which without the coupling would make the least direct gap 0.43 eV, as in HSE06. The coupling narrows r²SCAN's least direct gap by 0.20 eV, to 0.00 eV, which the shift makes 0.23 eV. It narrows r²SCAN's band gap by 0.14 eV, and the same change turns the 0.32 eV in HSE06 into 0.19 eV.", "Averaged over polarisations, absorption reaches 1 per μm (10⁴ cm⁻¹) at 0.23 eV, which is 0.04 eV above the band gap of 0.19 eV, and 10 per μm at 0.23 eV. At 589 nm (2.10 eV) it is 185 per μm.", "All polarisations reach 1 per μm together, at 0.23 eV.", "Up to 7 eV, the mean ε₂ has a peak of 108 at 1.4 eV.", "With the ions held, the mean permittivity is 3642.42 in the static limit, for a long-wave index of 60.35 and a birefringence of 64.880. At 589 nm the mean refractive index is 2.71 (2.41 across c and 3.65 along c), with a birefringence of 1.241. That photon's energy lies above the direct gap, so the index there is the real part of a complex one, and can change fast with the wavelength. The mean index doesn't rise from 656 nm to 486, where it is 3.54 and 2.23, so it has no Abbe number.", "Sunlight (AM1.5G) offers 69.0 mA/cm² above the band gap of 0.19 eV, of which a film 500 nm thick on a mirror, with no reflection at its front, absorbs 69.0. With only the radiative loss of a perfect absorber with that gap, the film's efficiency would be 1.2%.", "Without the coupling, by the same functional and shift, absorption would reach 1 per μm at 0.43 eV, which is 0.11 eV above its band gap of 0.32 eV; the spread between polarisations would be 0.20 eV; at 589 nm the absorption would be 145 per μm and the index 3.81; the film's efficiency would be 5.8%.", "Local fields would lower the index and the absorption most for light polarised perpendicular to its layers. The shift exceeds the unshifted direct gap with the coupling, so the strength of the absorption near the edge is uncertain. With the coupling the unshifted direct gap is under 0.15 eV. In this sum one k-point at so narrow a gap stands for its whole cell of the mesh, or is missed, so the absorption near the edge and the permittivity can be out several times over.", "The remaining notes are on the crystal's structure and ground state.", "In r²SCAN+rVV10, a gap as narrow as this crystal's is often half the real one, or less."], "on_the_method": {"known_error": "Our tests don't cover a spectrum that fails its checks."}}, "run_times": {"this_property": ["r²SCAN single point, 2 runs (13 atoms): 12 s (49 k-points) and 32 s (169 k-points) on 4 vCPUs (Intel Xeon).", "r²SCAN single point with band energies, 2 runs (13 atoms, 64 k-points): 12 s (bands at 49 k-points) and 15 s (bands at 50 k-points) on 16 vCPUs (Intel Xeon).", "r²SCAN single point with band energies, 2 runs (13 atoms, 64 k-points): 15 s (bands at 4 k-points) and 16 s (bands at 15 k-points) on 4 vCPUs (AMD EPYC).", "HSE06 single point with band energies, 2 runs (13 atoms, 49 k-points): 2.3 min (bands at 3 k-points) and 4.4 min (bands at 8 k-points) on 16 vCPUs.", "r²SCAN+SOC single point with band energies (13 atoms, 49 k-points, with a search for the band edges): 10 min on 16 vCPUs (AMD EPYC).", "r²SCAN+SOC ground state and band symmetries (13 atoms, 6×6×6 k-mesh): 2.3 min on 16 vCPUs (Intel Xeon).", "r²SCAN+SOC single point with independent-particle optics (13 atoms, 100 k-points, 800-point k-mesh for the optics, 128 empty bands): 23 min on 16 vCPUs (AMD EPYC).", "r²SCAN single point with independent-particle optics (13 atoms, 100 k-points, 800-point k-mesh for the optics, 64 empty bands): 95 s on 16 vCPUs (AMD EPYC).", "r²SCAN single point with independent-particle optics (13 atoms, 121 k-points, 64 empty bands): 22 min on 4 vCPUs (Intel Xeon).", "Together these used 13 vCPU-hours."]}}